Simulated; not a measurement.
{"formula": "KCrS3", "space_group": "Immm", "property": "relaxed structure and formation energy", "method": {"name": "r²SCAN+rVV10", "program": "dft"}, "notes": ["A learned potential took the relaxation's first steps, and DFT finished it. No distortion of lower symmetry was looked for, except any that an order of spins or orbitals brings, so the crystal may be unstable against one.", "The hull is built from a list of measured and predicted phases of these elements, in the same method. Most of those were relaxed by a learned potential and then loosely by DFT, which in a few left the potential's cell as it was.", "In our tests the cohesive energies of 22 transition metals missed by 0.4 eV per atom on average, and a compound carries its elements' errors in proportion.", "A label such as S1 counts that element's sites, in the structure's order.", "The formation energy is relative to bcc K, antiferromagnetic bcc Cr and orthorhombic S₈."], "caution": "Some of these results are doubtful; see the notes after them.", "values": {"formation_energy_eV_per_atom": -0.851, "energy_above_hull_meV_per_atom": 196, "cohesive_energy_eV_per_atom": 3.63, "band_gap_eV": 1.09, "gap_is_direct": false, "least_direct_gap_eV": 1.11, "density_g_per_cm3": 2.52, "volume_Å3_per_atom": 24.65, "magnetic_order": "none", "dimensions_of_bonding": 3, "is_polar": false, "nearest_neighbours_Å": {"Cr–S": 2.04, "K–S": 3.39}, "neighbours": {"K": "10 S (4 at 3.39, 2 at 3.41 and 4 at 3.54 Å)", "Cr": "4 S (2 at 2.04 and 2 at 2.16 Å) and 1 Cr at 2.61 Å [CrS₄ tetrahedron, angles 105 to 114°]", "S1": "2 Cr at 2.16 Å (75° apart) and 2 K at 3.41 Å", "S2": "1 Cr at 2.04 Å and 4 K (2 at 3.39 and 2 at 3.54 Å)"}, "shortest_distances_of_other_pairs_Å": {"K–Cr": 3.78, "K–K": 3.9}, "lowest_mixture_of_other_formulas": [{"formula": "KCr3S5", "space_group": "C2/m", "share_of_atoms": 0.6, "formation_energy_eV_per_atom": -1.195, "structure_is_from": "the Materials Project"}, {"formula": "K2S5", "space_group": "P2_12_12_1", "share_of_atoms": 0.233, "formation_energy_eV_per_atom": -0.723, "structure_is_from": "the Materials Project"}, {"formula": "K2S3", "space_group": "Cmc2_1", "share_of_atoms": 0.167, "formation_energy_eV_per_atom": -0.972, "structure_is_from": "the Materials Project"}], "energy_above_that_mixture_meV_per_atom": 196}, "structure": {"cell": {"a": 6.81, "b": 8.182, "c": 8.849}, "sites": [["K", "4g", 0, 0.2616, 0], ["Cr", "4i", 0, 0, 0.3523], ["S", "4h", 0, 0.2096, 0.5], ["S", "8m", 0.2507, 0, 0.2264]], "relaxed_in": "r²SCAN+rVV10", "before_relaxation": {"source": "a calculated one from the Open Quantum Materials Database", "space_group": "C2/m", "cell": {"a": 11.171, "b": 8.569, "c": 6.903, "beta": 126.54}, "sites": [["K", "4g", 0, 0.243, 0], ["Cr", "4i", 0.1467, 0, 0.6548], ["S", "4h", 0, 0.2012, 0.5], ["S", "4i", 0.2602, 0, 0.023], ["S", "4i", 0.2834, 0, 0.5489]]}}, "notes_on_the_results": {"notes": ["The crystal's relaxation began in space group C2/m with 10 atoms in the primitive cell, and ended within 0.03 Å of the higher symmetry of space group Immm.", "Through its 4 S, Cr shares an edge with 1 Cr. That count leaves out K.", "No other structure of this formula was found to lie lower.", "No lower state came from starting with parallel or opposed spins.", "The band gap is indirect, from a point near k = (0.6, 0, 0) to a point near k = (0.69, 0, 0). At their nearest, the two edges' k-points lie 0.08 Å⁻¹ apart. The least direct gap lies at a point near k = (0.63, 0, 0). Here k is in the reciprocal axes of the conventional cell.", "At its size, the gap in r²SCAN+rVV10 is typically 20 to 40% too narrow, by our tests, and can be under half the real one."], "on_the_method": {"known_error": "On compounds with a large volume per atom in our tests, it missed measured formation enthalpies by 0.06 eV per atom and volumes by 1.7% on average. Its competing phases and elements may have used any of our builds. Put on one zero, their energies agreed within 0.13 meV per atom in nine of ten, but about one magnetic run in fifty ended in another state."}}, "run_times": {"relaxation_and_ground_state": ["The learned potential PET-OMat, first guess at the structure, which DFT may not use (10 atoms): 11 s on 4 vCPUs (AMD EPYC).", "r²SCAN+rVV10 single point, 3 runs (10 atoms): from 7 s (45 k-points, light settings) to 20 s (45 k-points, spin-polarised, light settings) on 4 vCPUs (Intel Xeon), summing to 43 s.", "r²SCAN+rVV10 relaxation, 3 runs (10 atoms): from 8 s (36 k-points, 7 steps) to 12 s (45 k-points, 6 steps) on 16 vCPUs (Intel Xeon), summing to 29 s.", "r²SCAN+rVV10 single point with band energies (10 atoms, 45 k-points, bands at 70 k-points): 11 s on 16 vCPUs (Intel Xeon).", "r²SCAN+rVV10 single point with band energies (10 atoms, 45 k-points, bands at 40 k-points): 13 s on 4 vCPUs (Intel Xeon).", "Together these used 15 vCPU-minutes."]}}